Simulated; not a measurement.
{"formula": "GaCr2VO6", "space_group": "R3", "property": "relaxed structure and formation energy", "method": {"name": "r²SCAN+U (U = 1 eV on Cr and 1 eV on V)", "program": "dft", "known_error": "On oxides and halides with a U in our tests, it missed measured formation enthalpies by 0.03 eV per atom and volumes by 1% on average. Its competing phases and elements may have used any of our builds. Put on one zero, their energies agreed within 0.13 meV per atom in nine of ten, but about one magnetic run in fifty ended in another state."}, "notes": ["A learned potential took the relaxation's first steps, and DFT finished it. No distortion of lower symmetry was looked for, except any that an order of spins or orbitals brings, so the crystal may be unstable against one.", "The hull is built from a list of measured and predicted phases of these elements, in the same method. Most of those were relaxed by a learned potential and then loosely by DFT, which in a few left the potential's cell as it was.", "The energies of the metals with a U, and of O₂, F₂ and Cl₂, each have a shift that is fitted to measured formation enthalpies.", "A label such as Cr1 counts that element's sites, in the structure's order.", "Our list of phases has no other structure of this formula, so none was compared.", "Its gap is called direct or indirect in the zone of the magnetic cell, which is twice as large as the crystal's primitive cell and folds its bands.", "In our tests on oxides, the gap in r²SCAN with a U missed measured ones by 0.5 eV on average, and was about as often too wide as too narrow.", "r²SCAN+U can choose the wrong magnetic order, or give one to a crystal that really has none."], "caution": "Some of these results are doubtful; see the notes after them.", "structure": {"cell": {"a": 4.999, "c": 13.633}, "sites": [["Ga", "3a", 0, 0, 0], ["Cr", "3a", 0, 0, 0.2025], ["Cr", "3a", 0, 0, 0.7049], ["V", "3a", 0, 0, 0.5035], ["O", "9b", 0.0006, 0.3063, 0.6069], ["O", "9b", 0.0331, 0.672, 0.7725]], "relaxed_in": "r²SCAN+U (U = 1 eV on Cr and 1 eV on V)", "before_relaxation": {"source": "a calculated one from the Alexandria database", "space_group": "R3", "cell": {"a": 5.102, "c": 13.791}, "sites": [["Ga", "3a", 0, 0, 0], ["Cr", "3a", 0, 0, 0.2039], ["Cr", "3a", 0, 0, 0.7066], ["V", "3a", 0, 0, 0.5041], ["O", "9b", 0.0013, 0.3051, 0.6073], ["O", "9b", 0.0337, 0.6691, 0.7727]]}}, "values": {"formation_energy_eV_per_atom": -2.345, "energy_above_hull_meV_per_atom": 21, "band_gap_eV": 1.6, "gap_is_direct": false, "least_direct_gap_eV": 1.63, "density_g_per_cm3": 5.41, "volume_Å3_per_atom": 9.84, "magnetic_order": "antiferromagnetic", "kind_of_order_is_decided_in_this_method": true, "net_moment_μB_per_formula_unit": 0.0, "dimensions_of_bonding": 3, "is_polar": true, "nearest_neighbours_Å": {"Ga–O": 1.92, "Cr–O": 1.96, "V–O": 1.97}, "neighbours": {"Ga": "6 O (3 at 1.92 and 3 at 2.09 Å) [GaO₆ octahedron, angles 78 to 103°]", "Cr1": "6 O (3 at 1.99 and 3 at 2.01 Å) [CrO₆ octahedron, angles 82 to 98°]", "Cr2": "6 O (3 at 1.96 and 3 at 2.03 Å) [CrO₆ octahedron, angles 81 to 100°]", "V": "6 O (3 at 1.97 and 3 at 2.08 Å) [VO₆ octahedron, angles 79 to 102°]", "O1": "1 Ga at 1.92 Å, 2 Cr at 1.99 and 2.03 Å and 1 V at 2.08 Å", "O2": "2 Cr at 1.96 and 2.01 Å, 1 V at 1.97 Å and 1 Ga at 2.09 Å"}, "shortest_distances_of_other_pairs_Å": {"Cr–V": 2.75, "Ga–Cr": 2.76, "Ga–V": 3.64, "Cr–Cr": 3.65}, "lowest_mixture_of_other_formulas": [{"formula": "Cr2O3", "space_group": "R-3c", "share_of_atoms": 0.5, "formation_energy_eV_per_atom": -2.375, "structure_is_from": "the Materials Project"}, {"formula": "GaVO3", "space_group": "C2/c", "share_of_atoms": 0.5, "formation_energy_eV_per_atom": -2.356, "structure_is_from": "our own calculations"}], "energy_above_that_mixture_meV_per_atom": 21}, "notes_on_the_results": {"notes": ["Through its 6 O, Ga shares a face with 1 Cr, edges with 3 Cr, and corners with 3 Cr and 6 V. Through its 6 O, Cr1 shares a face with 1 Ga, edges with 3 V, and corners with 3 Ga and 6 Cr (Cr–O–Cr 133 to 134°). Through its 6 O, Cr2 shares a face with 1 V, edges with 3 Ga, and corners with 6 Cr (Cr–O–Cr 133 to 134°) and 3 V. Through its 6 O, V shares a face with 1 Cr, edges with 3 Cr, and corners with 6 Ga and 3 Cr.", "The formation energy is relative to α-Ga, Cr's fitted energy, V's fitted energy and O₂'s fitted energy.", "Occupations of the d shells' natural orbitals, out of 1 for each spin, with U = 1 eV on Cr and 1 eV on V: Cr1, majority 0.98 × 3, 0.30 × 2 and minority 0.24 × 2, 0.10, 0.08 × 2; Cr2, majority 0.98 × 3, 0.32 × 2 and minority 0.23 × 2, 0.09, 0.08 × 2; V, majority 0.97 × 2, 0.25 × 2, 0.14 and minority 0.21 × 2, 0.10, 0.07 × 2.", "The electrons with a U may settle in several states, and this is the lowest that a search found in this cell."]}, "run_times": {"relaxation_and_ground_state": ["The learned potential PET-OMat, first guess at the structure, which DFT may not use (10 atoms): 9 s on 4 vCPUs (Intel Xeon).", "r²SCAN+U single point, 22 runs: from 7 s (10 atoms, 4×4×4 k-mesh, light settings) to 27 s (10 atoms, 432 k-points, spin-polarised) on 4 vCPUs (AMD EPYC), summing to 6.1 min.", "r²SCAN+U single point, 3 runs (spin-polarised): from 13 s (10 atoms, 8×8×8 k-mesh) to 34 s (20 atoms, 256 k-points) on 16 vCPUs (AMD EPYC), summing to 66 s.", "r²SCAN+U search for the lowest filling of the orbitals, 2 runs (spin-polarised, light settings): 13 s (20 atoms, 16 k-points) and 34 s (10 atoms, 3×3×3 k-mesh) on 4 vCPUs (AMD EPYC).", "r²SCAN+U relaxation, 4 runs (spin-polarised): from 12 s (10 atoms, 98 k-points, 6 steps) to 58 s (20 atoms, 60 k-points, 9 steps) on 16 vCPUs, summing to 1.8 min.", "r²SCAN+U single point with band energies, 2 runs (20 atoms, 256 k-points, spin-polarised): 24 s (bands at 31 k-points) and 37 s (bands at 70 k-points) on 16 vCPUs (AMD EPYC).", "Together these used 90 vCPU-minutes."]}}